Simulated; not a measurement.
{"formula": "LaAcTh2As4", "space_group": "P2/m", "property": "optical response and colour of a metal", "method": {"name": "r²SCAN+rVV10", "program": "dft", "known_error": "In our tests on 21 metals, its reflectance near 633 nm missed the measured one by 4 percentage points in the median, but by 19 to 28 in copper, TiN and AuAl₂, and in an earlier test by 38 in VN."}, "notes": ["The spectrum is that of independent particles, without local fields or spin–orbit coupling. The free electrons' damping isn't calculated, but taken as 0.1 eV. The transitions between bands are smeared by 0.1 eV, and their lifetimes, which would smooth peaks and dips, are left out.", "A reflectance is a flat surface's at normal incidence, and the colour is that of its mirror reflection in daylight. They and ε are means over polarisations. The film is free-standing and has that mean ε, and the sunlight is AM1.5G. The sphere is far smaller than the wavelength, and a value for a range is a mean over photon energy.", "r²SCAN+rVV10 misplaces the f levels of La, so the transitions from or to them are unreliable.", "The lowest plasmon is taken as the first energy at which ε₁ rises through zero with an ε₂ under 2, or under 5 if that zero is sharp. The strongest peak of energy loss can lie far higher."], "structure": {"cell": {"a": 7.491, "b": 4.327, "c": 7.536, "beta": 109.3}, "sites": [["La", "1a", 0, 0, 0], ["Ac", "1e", 0.5, 0.5, 0], ["Th", "1f", 0, 0.5, 0.5], ["Th", "1g", 0.5, 0, 0.5], ["As", "2m", 0.2412, 0, 0.7342], ["As", "2n", 0.2505, 0.5, 0.2627]], "relaxed_in": "r²SCAN+rVV10", "starting_structure": "a calculated one from the Alexandria database"}, "values": {"unscreened_plasma_energy_of_free_electrons_eV": 4.18, "least_unscreened_plasma_energy_over_polarisations_eV": 4.1, "polarisation_of_plasmon_and_onset": "none, as they are those of the mean ε", "lowest_plasmon_eV": 1.3, "interband_onset_eV": null, "width_of_clear_window_above_plasmon_eV": 0.34, "reflectance_percent": {"450 nm": 33, "550 nm": 31, "633 nm": 27, "650 nm": 26}, "permittivity_at_633_nm": {"ε1": 9.1, "ε2": 3.7}, "interband_ε2": {"0.5 eV": 2.1, "0.75 eV": 0.99, "1 eV": 0.56, "1.25 eV": 0.46, "1.5 eV": 0.61, "2 eV": 3.9, "3 eV": 7.4, "5 eV": 8.4}, "colour_CIELAB": {"L*": 62, "a*": -3, "b*": -3, "C*": 4}, "sunlight_absorbed_by_an_opaque_piece_percent": 60, "daylight_through_a_10_nm_film_percent": 52, "width_of_hyperbolic_range_eV": 0.0, "absorption_of_a_small_sphere_in_water_um2_per_um3": {"400 to 700 nm": 8.4, "700 to 1350 nm": 16}, "mean_interband_ε2_from_800_to_2500_nm": 0.79}, "ground_state": {"method": "r²SCAN+rVV10", "program": "dft", "energy_above_hull_meV_per_atom": 2, "magnetic_order": "none"}, "notes_on_the_results": {"notes": ["The free electrons' plasma energy is 4.18 eV (4.3 nearly perpendicular to the ab plane, 4.1 at 6° from a and 4.1 along b). With the transitions between bands, the lowest plasmon lies at 1.30 eV, where the mean ε₁ rises through zero and ε₂, with the free electrons' part, is 1.2.", "Up to 8 eV, the mean ε₂ of the transitions between bands has local peaks of 12 at 3.8 eV and 9.9 at 6.3 eV. It is already over 1 at 0.3 eV, the lowest energy that is looked at, so no onset is given. But it falls under 1 higher up. Counting only energies below 5 eV, it stays there longest from 0.75 eV, and that stretch ends at 1.65 eV. It stays under 1 from the plasmon up to 1.65 eV, which is a clear window of 0.34 eV.", "Between 0.5 and 5 eV, a small sphere of it in water absorbs with its most prominent peak at 1.16 eV, where its cross-section for each volume is 76 μm² per μm³ and ε is −3.6 + 1.5i for the polarisation that absorbs most. The sphere's plasmon needs ε₁ near −3.5 and a small ε₂.", "From 6.23 eV to 6.58 eV, ε₁ is negative for one polarisation and positive for another. But to count as hyperbolic it has to be larger in size than ε₂ in both, and no such range is 0.05 eV wide. Within that stretch it comes nearest at 6.35 eV, where ε is −0.88 + 10i at 4° from a and 0.84 + 9.5i nearly perpendicular to the ab plane."]}, "run_times": {"this_property": ["r²SCAN+rVV10 single point with independent-particle optics (8 atoms, 250 k-points, 111 empty bands, k·p interpolation between the k-points): 60 min on 16 vCPUs (Intel Xeon)."]}}